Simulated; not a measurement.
{"formula": "WGe2", "space_group": "I4/mmm", "property": "shifts of the vibrations at Γ with pressure", "method": {"name": "harmonic modes at Γ, from force constants by perturbation theory in r²SCAN, in cells with 2% less and more volume, with the shape and atoms relaxed", "program": "The DFT code, with our own scripts for the modes and their slopes", "known_error": "In our only test on a metal, Sb, the slope was nearly twice the measured one, while in 14 insulators without moments, half of 62 measured slopes, all under 10 cm⁻¹ per GPa, were met within 0.4."}, "notes": ["A Grüneisen parameter is −d ln ν/d ln V, and a slope is that times the frequency over the bulk modulus, both at zero pressure and 0 K.", "In our tests, two codes' Grüneisen parameters differed by up to 0.15 for lines above 170 cm⁻¹, and mostly by up to 0.4 for those from 90 to 150, and none under 90 was compared. For a line near 90 cm⁻¹ that pressure softens fast, they were −5.9 and −4.4.", "In our tests on 20 non-magnetic metals in r²SCAN, 1.5 times the k-points along each axis changed the highest line's Grüneisen parameter by 3% or less in 18, and by 10 and 14% in the other two.", "The k-points can move a metal's low modes far: in our tests a denser mesh raised one by half in one metal, and made a large imaginary one real in another.", "The values leave out spin–orbit coupling.", "The remaining notes are on the crystal's structure and ground state.", "The measured crystal that matches it was made under high pressure, and may be only metastable at normal pressure.", "A real form can lie above another if it is made at high pressure or temperature. DFT can also misrank two forms, as r²SCAN puts rutile above anatase, and hcp Co above bcc."], "caution": "Some of these results are doubtful; see the notes after them.", "values": {"highest_mode_slope_cm-1_per_GPa": 2.1, "highest_mode_gruneisen_parameter": 1.49, "least_gruneisen_parameter_of_modes_from_50_cm-1": 1.49, "modes": [{"frequency_cm-1": 164, "symmetry": "Eu", "allowed_in": "infrared", "gruneisen_parameter": 2.3, "slope_cm-1_per_GPa": 2.0, "kinetic_energy_and_motion": "Ge 56%, W 44%"}, {"frequency_cm-1": 184, "symmetry": "A2u", "allowed_in": "infrared", "gruneisen_parameter": 2.57, "slope_cm-1_per_GPa": 2.5, "kinetic_energy_and_motion": "Ge 56%, W 44%; stretches W–Ge"}, {"frequency_cm-1": 195, "symmetry": "Eg", "allowed_in": "Raman", "gruneisen_parameter": 2.09, "slope_cm-1_per_GPa": 2.1, "kinetic_energy_and_motion": "Ge 100%; stretches Ge–Ge and W–Ge"}, {"frequency_cm-1": 271, "symmetry": "A1g", "allowed_in": "Raman", "gruneisen_parameter": 1.49, "slope_cm-1_per_GPa": 2.1, "kinetic_energy_and_motion": "Ge 100%; stretches Ge–Ge and W–Ge"}], "bulk_modulus_GPa": 190, "percent_change_of_axes_for_1_percent_of_volume": {"a": 0.34, "c": 0.33}}, "structure": {"cell": {"a": 3.323, "c": 8.179}, "sites": [["W", "2a", 0, 0, 0], ["Ge", "4e", 0, 0, 0.3377]], "relaxed_in": "r²SCAN", "starting_structure": "a calculated one from the Materials Project"}, "ground_state": {"method": "r²SCAN", "program": "dft", "energy_above_hull_meV_per_atom": 127, "magnetic_order": "none"}, "notes_on_the_results": {"notes": ["If it's really a metal, free electrons largely hide the infrared lines.", "A separate calculation of its harmonic spectrum, by frozen waves, found no imaginary mode at its own wavevectors.", "The remaining notes are on the crystal's structure and ground state.", "Another structure of this formula, one from the Materials Project in space group Pnma, lies 58 meV per atom below the crystal."]}, "run_times": {"this_property": ["r²SCAN relaxation in a fixed cell, 5 runs (3 atoms, 4,608 k-points): from 5 s (1 step) to 11 s (3 steps) on 16 vCPUs (AMD EPYC), summing to 41 s.", "r²SCAN DFPT Γ-point phonons with their ground state, 3 runs (3 atoms, 4,608 k-points): 1.7 to 2.5 min each on 16 vCPUs (AMD EPYC), summing to 6.2 min.", "Together these used 1.8 vCPU-hours."]}}